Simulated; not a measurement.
{"formula": "ZnAl2Se3S", "space_group": "P1", "property": "effective masses", "method": {"name": "r²SCAN without spin–orbit coupling or phonons, as the bare bands' conductivity masses, averaged over each edge's carriers at 300 K", "program": "The DFT code and BoltzTraP2 26.3.1", "known_error": "In our tests against HSE06 with spin–orbit coupling, r²SCAN's mean masses were 8% off for the electrons of 12 semiconductors and 13% off for the holes of nine, which were mostly too light."}, "notes": ["A carrier's mass is the harmonic mean over directions.", "The distance to the next band is the least at one k-point, among the states within 0.1 eV of the edge.", "Coordinates of k are in the reciprocal axes of the conventional cell.", "The remaining notes are on the crystal's structure and ground state.", "The gap in r²SCAN is typically 20 to 30% too narrow, by our tests."], "caution": "Some of these results are doubtful; see the notes after them.", "values": {"electron_mass_mₑ": 0.26, "electron_masses_by_direction_mₑ": {"at 3° from [110]": 0.2, "at 8° from [1−10]": 0.25, "at 8° from the normal to the ab plane": 0.39}, "electron_density_of_states_mass_mₑ": 0.26, "effective_density_of_conduction_states_at_300_K_per_cm3": 3.3e+18, "conduction_bottom_at": "Γ", "distance_to_the_next_conduction_band_eV": 0.27, "hole_mass_mₑ": 1.2, "hole_masses_by_direction_mₑ": {"at 2° from [110]": 0.63, "at 16° from the normal to the ab plane": 1.5, "at 17° from [1−10]": 6.0}, "hole_density_of_states_mass_mₑ": 2.8, "effective_density_of_valence_states_at_300_K_per_cm3": 1.2e+20, "valence_top_at": "zone-boundary point k = (0.5, −0.5, 0)", "distance_to_the_next_valence_band_eV": 0.01}, "structure": {"cell": {"a": 5.504, "b": 5.517, "c": 6.625, "alpha": 114.62, "beta": 113.78, "gamma": 90.62}, "sites": [["Zn", "1a", 0, 0, 0], ["Al", "1a", 0.5109, 0.5101, 0.9999], ["Al", "1a", 0.7537, 0.2659, 0.5098], ["Se", "1a", 0.1349, 0.1237, 0.7368], ["Se", "1a", 0.3843, 0.8765, 0.2668], ["Se", "1a", 0.8911, 0.4033, 0.2669], ["S", "1a", 0.63, 0.6201, 0.7523]], "relaxed_in": "r²SCAN", "starting_structure": "a calculated one from the Open Quantum Materials Database"}, "ground_state": {"method": "r²SCAN", "program": "dft", "energy_above_hull_meV_per_atom": 6, "magnetic_order": "none"}, "notes_on_the_results": {"notes": ["With spin–orbit coupling the valence top is at Γ, so the holes' masses may differ from these."]}, "run_times": {"this_property": ["r²SCAN single point with band energies, 5 runs (7 atoms, 4×4×4 k-mesh): from 7 s (bands at 320 k-points) to 14 s (bands at 300 k-points) on 16 vCPUs (AMD EPYC), summing to 52 s.", "BoltzTraP2, band interpolation and Boltzmann transport (7 atoms, 5 bands, 725 irreducible k-points): 15 s on 4 vCPUs (Intel Xeon).", "Together these used 15 vCPU-minutes."]}}